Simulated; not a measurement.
{"series": "Gases in organosilicate glass (SiCOH) with CH₂ as a quarter of its bridges", "what_changes": "the gas", "about": "These values are gathered from the members' own records, and the series may have further members that aren't given here. A pair of members is compared in the methods that have both. The methods disagree on it if two put it in opposite orders, each by more than any stated margin, and it's otherwise too close to tell if one is within that margin. Signs are counted likewise. A percentage is null where the mean size is within the margin. Agreement between methods doesn't show that they're right.", "quantities": [{"quantity": "the energy of solution at the lowest site, above the free gas, in eV", "methods_and_checks": ["Plane-wave PAW DFT in VASP 6.6.1, at Γ, as medians over up to five periodic amorphous cells of about 100 to 150 atoms, each with one whole, neutral molecule or atom of the gas. The cells were quenched by a learned potential, or built by bond switching with an assumed chemistry, and then relaxed by DFT. A learned potential proposed the sites and paths, with N₂ standing in for O₂ and NO, and r²SCAN+rVV10 converged those that decide. The other methods are single points at its structures, and r²SCAN alone lacks long-range dispersion. There is no zero-point or thermal term. Only the whole gas is followed. One that reacts with a film may be held more tightly, or pass through in another form, which these values leave out. r²SCAN+rVV10's medians, with zero-point energy, were compared with measurements by marks that were set beforehand. For He, Ne, H₂, O₂, Ar and N₂ in plain, melt-quenched amorphous SiO₂ they're 0.07 eV from silica glass's heats of solution on average, and five bind too strongly. That passes the mark of 0.1 eV, but is 64% of their mean size, so it shows little more than that they're small. SiO₂ of ordinary density that was built by bond switching does the same. No other member was checked."], "members": [{"member": "He", "note": "In 5 of 5 cells, r²SCAN+rVV10 gives -0.03, -0.03, -0.03, -0.03 and -0.04.", "r²SCAN+rVV10": -0.03, "r²SCAN": 0.0}, {"member": "Ne", "note": "In 5 of 5 cells, r²SCAN+rVV10 gives -0.14, -0.14, -0.13, -0.14 and -0.14.", "rev-vdW-DF2": -0.07, "PBE0-D3(BJ)": -0.06, "r²SCAN": -0.06}, {"member": "Ar", "note": "In 5 of 5 cells, r²SCAN+rVV10 gives -0.27, -0.24, -0.22, -0.21 and -0.23.", "r²SCAN+rVV10": -0.23, "rev-vdW-DF2": -0.23, "PBE0-D3(BJ)": -0.23, "r²SCAN": -0.08}, {"member": "Kr", "note": "In 5 of 5 cells, r²SCAN+rVV10 gives -0.31, -0.25, -0.29, -0.26 and -0.30.", "r²SCAN+rVV10": -0.29, "rev-vdW-DF2": -0.29, "r²SCAN": -0.07}, {"member": "Xe", "note": "In 5 of 5 cells, r²SCAN+rVV10 gives -0.37, -0.20, -0.39, -0.33 and -0.40.", "rev-vdW-DF2": -0.38, "PBE0-D3(BJ)": -0.42, "r²SCAN": -0.1}, {"member": "H₂", "note": "In 5 of 5 cells, r²SCAN+rVV10 gives -0.13, -0.12, -0.10, -0.11 and -0.12.", "rev-vdW-DF2": -0.13}, {"member": "HF", "note": "In 5 of 5 cells, r²SCAN+rVV10 gives -0.59, -0.59, -0.65, -0.58 and -0.58.", "rev-vdW-DF2": -0.54}, {"member": "H₂O", "note": "In 5 of 5 cells, r²SCAN+rVV10 gives -0.55, -0.53, -0.59, -0.60 and -0.57.", "rev-vdW-DF2": -0.51, "r²SCAN": -0.4}, {"member": "NH₃", "note": "In 5 of 5 cells, r²SCAN+rVV10 gives -0.51, -0.48, -0.44, -0.49 and -0.52.", "PBE0-D3(BJ)": -0.5, "r²SCAN": -0.29}, {"member": "CH₄", "note": "In 5 of 5 cells, r²SCAN+rVV10 gives -0.35, -0.30, -0.31, -0.29 and -0.31.", "rev-vdW-DF2": -0.32, "PBE0-D3(BJ)": -0.33, "r²SCAN": -0.11}, {"member": "CO", "note": "In 5 of 5 cells, r²SCAN+rVV10 gives -0.32, -0.30, -0.28, -0.27 and -0.30.", "rev-vdW-DF2": -0.29, "PBE0-D3(BJ)": -0.32, "r²SCAN": -0.1}, {"member": "N₂", "note": "In 5 of 5 cells, r²SCAN+rVV10 gives -0.29, -0.27, -0.24, -0.24 and -0.27.", "rev-vdW-DF2": -0.26, "PBE0-D3(BJ)": -0.28, "r²SCAN": -0.06}, {"member": "NO", "note": "In 5 of 5 cells, r²SCAN+rVV10 gives -0.35, -0.32, -0.28, -0.32 and -0.36. Doubts: a relaxation failed.", "r²SCAN+rVV10": -0.32, "rev-vdW-DF2": -0.29, "PBE0-D3(BJ)": -0.28}, {"member": "O₂", "note": "In 5 of 5 cells, r²SCAN+rVV10 gives -0.29, -0.29, -0.25, -0.26 and -0.29.", "r²SCAN+rVV10": -0.29, "rev-vdW-DF2": -0.25, "PBE0-D3(BJ)": -0.22, "r²SCAN": -0.09}, {"member": "HCl", "note": "In 5 of 5 cells, r²SCAN+rVV10 gives -0.51, -0.47, -0.50, -0.51 and -0.48.", "r²SCAN+rVV10": -0.5, "rev-vdW-DF2": -0.5}, {"member": "CO₂", "note": "In 5 of 5 cells, r²SCAN+rVV10 gives -0.47, -0.44, -0.41, -0.41 and -0.48.", "rev-vdW-DF2": -0.38, "PBE0-D3(BJ)": -0.4, "r²SCAN": -0.17}, {"member": "Cl₂", "note": "In 5 of 5 cells, r²SCAN+rVV10 gives -0.55, -0.52, -0.60, -0.53 and -0.62. Doubts: the gas sometimes reacted with the film in the learned potential.", "PBE0-D3(BJ)": -0.5, "r²SCAN": -0.2}]}, {"quantity": "the barrier to permeation, which is the highest energy on the lowest endless path minus the free gas's, in eV", "methods_and_checks": ["Plane-wave PAW DFT in VASP 6.6.1, at Γ, as medians over up to five periodic amorphous cells of about 100 to 150 atoms, each with one whole, neutral molecule or atom of the gas. The cells were quenched by a learned potential, or built by bond switching with an assumed chemistry, and then relaxed by DFT. A learned potential proposed the sites and paths, with N₂ standing in for O₂ and NO, and r²SCAN+rVV10 converged those that decide. The other methods are single points at its structures, and r²SCAN alone lacks long-range dispersion. There is no zero-point or thermal term. Only the whole gas is followed. One that reacts with a film may be held more tightly, or pass through in another form, which these values leave out. r²SCAN+rVV10's medians, with zero-point energy, were compared with measurements by marks that were set beforehand. Plain, melt-quenched amorphous SiO₂ passes, against silica glass. For He, Ne, H₂, O₂, Ar and N₂ the barriers to diffusion are off by 0.11 eV (14%) on average, and the permeabilities, at 200 to 1,000 °C, by a factor of 5. With Kr too, the permeabilities' activation energies are off by 0.16 eV (19%). Ar's barriers are too high, and O₂'s and N₂'s too low. SiO₂ of ordinary density that was built by bond switching is too open: its permeabilities are about 30 times too high, and their activation energies just miss their mark of 25%. A looser set of four barriers to diffusion, whose real films may differ from these cells, is off by 44%, and misses its mark of 35%. He's in amorphous ZrSiO₄ is within 1%, and water's is too low by under 10% in SiO₂ and by about a quarter in porous SiCOH, but H₂'s in hydrogenated carbon is six times too high. Against membranes that probably have pores or defects, with no mark, the activation energies of He and H₂ in SiC:H are six to eight times too high, and in the most methylated SiCOH, He's is about 20% too high and CO₂'s a third of the measured one. So a deposited film may pass a gas far more easily than these cells do. No other member was checked."], "members": [{"member": "He", "note": "In 5 of 5 cells, r²SCAN+rVV10 gives 0.20, 0.19, 0.07, 0.08 and 0.34.", "rev-vdW-DF2": 0.23, "r²SCAN": 0.24}, {"member": "Ne", "note": "In 5 of 5 cells, r²SCAN+rVV10 gives 0.30, 0.17, 0.04, 0.07 and 0.44.", "r²SCAN+rVV10": 0.17, "rev-vdW-DF2": 0.33, "PBE0-D3(BJ)": 0.28}, {"member": "Ar", "PBE0-D3(BJ)": 0.69}, {"member": "Kr", "note": "In 5 of 5 cells, r²SCAN+rVV10 gives 1.48, 0.89, 0.49, 0.89 and 1.59.", "PBE0-D3(BJ)": 0.93}, {"member": "Xe", "r²SCAN+rVV10": 1.41, "rev-vdW-DF2": 1.56, "PBE0-D3(BJ)": 1.37, "r²SCAN": 1.81}, {"member": "H₂", "note": "In 5 of 5 cells, r²SCAN+rVV10 gives 0.32, 0.23, 0.08, 0.11 and 0.46.", "r²SCAN+rVV10": 0.23, "PBE0-D3(BJ)": 0.21, "r²SCAN": 0.33}, {"member": "HF", "note": "In 5 of 5 cells, r²SCAN+rVV10 gives -0.04, -0.16, -0.30, -0.22 and 0.19.", "r²SCAN+rVV10": -0.16, "PBE0-D3(BJ)": -0.06, "r²SCAN": -0.02}, {"member": "H₂O", "note": "In 5 of 5 cells, r²SCAN+rVV10 gives 0.30, 0.00, -0.19, -0.14 and 0.37.", "r²SCAN+rVV10": 0.0, "rev-vdW-DF2": 0.18, "PBE0-D3(BJ)": 0.08}, {"member": "NH₃", "note": "In 5 of 5 cells, r²SCAN+rVV10 gives 0.63, 0.27, 0.02, 0.12 and 0.73. Doubts: a lower path may have been missed; a relaxation failed.", "rev-vdW-DF2": 0.45, "PBE0-D3(BJ)": 0.29, "r²SCAN": 0.51}, {"member": "CH₄", "note": "Doubts: a cell's value may be too low.", "PBE0-D3(BJ)": 0.82}, {"member": "CO", "note": "In 5 of 5 cells, r²SCAN+rVV10 gives 0.78, 0.48, 0.13, 0.34 and 1.00.", "rev-vdW-DF2": 0.64, "PBE0-D3(BJ)": 0.51}, {"member": "N₂", "rev-vdW-DF2": 0.69}, {"member": "NO", "note": "In 5 of 5 cells, r²SCAN+rVV10 gives 0.56, 0.31, 0.04, 0.21 and 0.76. Doubts: a relaxation failed."}, {"member": "O₂", "note": "In 5 of 5 cells, r²SCAN+rVV10 gives 0.56, 0.37, 0.03, 0.19 and 0.78.", "PBE0-D3(BJ)": 0.51, "r²SCAN": 0.6}, {"member": "HCl", "note": "Doubts: a relaxation failed; a cell's highest top wasn't reached; a lower path may have been missed.", "rev-vdW-DF2": 0.8}, {"member": "CO₂", "note": "In 5 of 5 cells, r²SCAN+rVV10 gives 0.52, 0.34, 0.06, 0.07 and 0.83. Doubts: a lower path may have been missed.", "PBE0-D3(BJ)": 0.45}, {"member": "Cl₂", "note": "In 2 of 5 cells, r²SCAN+rVV10 gives 3.86 and 0.74. Doubts: the gas sometimes reacted with the film in the learned potential; the cells with no path may be the higher ones; a cell's value may be too low.", "rev-vdW-DF2": 2.28, "PBE0-D3(BJ)": 2.34, "r²SCAN": 2.76}]}, {"quantity": "the barrier to diffusion, which is the highest energy on the lowest endless path minus the lowest site's, in eV", "methods_and_checks": ["Plane-wave PAW DFT in VASP 6.6.1, at Γ, as medians over up to five periodic amorphous cells of about 100 to 150 atoms, each with one whole, neutral molecule or atom of the gas. The cells were quenched by a learned potential, or built by bond switching with an assumed chemistry, and then relaxed by DFT. A learned potential proposed the sites and paths, with N₂ standing in for O₂ and NO, and r²SCAN+rVV10 converged those that decide. The other methods are single points at its structures, and r²SCAN alone lacks long-range dispersion. There is no zero-point or thermal term. Only the whole gas is followed. One that reacts with a film may be held more tightly, or pass through in another form, which these values leave out. r²SCAN+rVV10's medians, with zero-point energy, were compared with measurements by marks that were set beforehand. Plain, melt-quenched amorphous SiO₂ passes, against silica glass. For He, Ne, H₂, O₂, Ar and N₂ the barriers to diffusion are off by 0.11 eV (14%) on average, and the permeabilities, at 200 to 1,000 °C, by a factor of 5. With Kr too, the permeabilities' activation energies are off by 0.16 eV (19%). Ar's barriers are too high, and O₂'s and N₂'s too low. SiO₂ of ordinary density that was built by bond switching is too open: its permeabilities are about 30 times too high, and their activation energies just miss their mark of 25%. A looser set of four barriers to diffusion, whose real films may differ from these cells, is off by 44%, and misses its mark of 35%. He's in amorphous ZrSiO₄ is within 1%, and water's is too low by under 10% in SiO₂ and by about a quarter in porous SiCOH, but H₂'s in hydrogenated carbon is six times too high. Against membranes that probably have pores or defects, with no mark, the activation energies of He and H₂ in SiC:H are six to eight times too high, and in the most methylated SiCOH, He's is about 20% too high and CO₂'s a third of the measured one. So a deposited film may pass a gas far more easily than these cells do. No other member was checked."], "members": [{"member": "He", "note": "In 5 of 5 cells, r²SCAN+rVV10 gives 0.23, 0.23, 0.10, 0.11 and 0.38.", "r²SCAN+rVV10": 0.23, "PBE0-D3(BJ)": 0.24, "r²SCAN": 0.24}, {"member": "Ne", "note": "In 5 of 5 cells, r²SCAN+rVV10 gives 0.43, 0.31, 0.17, 0.21 and 0.59.", "rev-vdW-DF2": 0.41, "PBE0-D3(BJ)": 0.35, "r²SCAN": 0.33}, {"member": "Ar", "note": "In 5 of 5 cells, r²SCAN+rVV10 gives 1.36, 0.86, 0.53, 0.77 and 1.35.", "PBE0-D3(BJ)": 0.9, "r²SCAN": 0.9}, {"member": "Kr", "r²SCAN": 1.22}, {"member": "Xe", "r²SCAN+rVV10": 1.61, "rev-vdW-DF2": 1.7, "PBE0-D3(BJ)": 1.62, "r²SCAN": 1.66}, {"member": "H₂", "note": "In 5 of 5 cells, r²SCAN+rVV10 gives 0.45, 0.35, 0.18, 0.23 and 0.57.", "r²SCAN+rVV10": 0.35, "PBE0-D3(BJ)": 0.36}, {"member": "HF", "note": "In 5 of 5 cells, r²SCAN+rVV10 gives 0.55, 0.44, 0.35, 0.36 and 0.77.", "rev-vdW-DF2": 0.5, "r²SCAN": 0.45}, {"member": "H₂O", "note": "In 5 of 5 cells, r²SCAN+rVV10 gives 0.85, 0.53, 0.40, 0.46 and 0.95.", "r²SCAN": 0.54}, {"member": "NH₃", "note": "Doubts: a lower path may have been missed; a relaxation failed.", "r²SCAN": 0.8}, {"member": "CH₄", "note": "Doubts: a cell's value may be too low.", "rev-vdW-DF2": 1.26, "PBE0-D3(BJ)": 1.13}, {"member": "CO", "rev-vdW-DF2": 0.92}, {"member": "N₂", "note": "In 5 of 5 cells, r²SCAN+rVV10 gives 1.20, 0.79, 0.45, 0.68 and 1.33."}, {"member": "NO", "note": "Doubts: a relaxation failed."}, {"member": "O₂", "r²SCAN": 0.69}, {"member": "HCl", "note": "In 5 of 5 cells, r²SCAN+rVV10 gives 1.62, 1.10, 0.72, 0.98 and 1.53. Doubts: a relaxation failed; a cell's highest top wasn't reached; a lower path may have been missed.", "r²SCAN": 1.13}, {"member": "CO₂", "note": "In 5 of 5 cells, r²SCAN+rVV10 gives 0.99, 0.78, 0.47, 0.48 and 1.31. Doubts: a lower path may have been missed.", "rev-vdW-DF2": 0.93, "r²SCAN": 0.84}, {"member": "Cl₂", "note": "Doubts: the gas sometimes reacted with the film in the learned potential; the cells with no path may be the higher ones; a cell's value may be too low.", "rev-vdW-DF2": 2.8, "PBE0-D3(BJ)": 2.82, "r²SCAN": 2.91}]}]}